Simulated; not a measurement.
{"formula": "Ba2ZnNpO6", "space_group": "Fm-3m", "property": "orbital make-up of the electronic states", "method": {"name": "r²SCAN+U (U = 1 eV on Np), with Löwdin's projections of the states", "program": "dft", "known_error": "We haven't tested it with a U on an f shell, and without a U another choice of orbitals often changes a share by 10 to 60% of itself, and typically moves a centre by 0.1 eV, or by 0.3 for an early metal's d and 0.7 for a metal's p."}, "notes": ["The DFT code projects the states on free atoms' orbitals, made orthogonal by Löwdin's method, and our own script averages over energy, so counts and shares are approximate.", "A shell's centre is the mean energy of the middle 80% of its filled states, over all its element's atoms, and its marks are the means around their 10% and 90% points. Its count includes its share of the bonds, so a formally empty shell has one too.", "What a shell has below the lowest energy that is counted, as in the 2s bands of N, O and F, is left out, so its count can be short.", "In our tests against measurement (in arXiv:1505.05245 and arXiv:2007.11150), r²SCAN put the d states of Zn and Cd 1.6 to 3.2 eV too high.", "Energies are from the valence-band top, and states are counted down to −12 eV, or −17 for Ba 5p and Zn 3d. A shell may have gaps between its marks, so its centre is a mean and needn't be a level. Weight in a distant band can pull a mark far out, and the centre too.", "The U lowers the filled states of the shell that it acts on and raises the empty ones, so these figures depend on its size.", "In reality the 5f states of Np are much changed by spin–orbit coupling and by correlation, which are left out, so their figures are only a rough guide.", "The shares of the highest filled and the lowest empty state are means over any states that are degenerate with them. Those within 0.3 eV can differ, since a flatter band nearby can outweigh that state.", "The rest of the states lies in shells that aren't named, such as most elements' outer s, or in no orbital, as between the atoms. Most metals' empty p shells aren't projected on, so their neighbours' counts and shares take in part of that weight.", "The empty d shell of Ba is projected on for the shares, and not for the counts.", "The d shells of Ba and Np are wide enough to take in part of the neighbours' states, so their weight in the filled states can be too high.", "These states are calculated without spin–orbit coupling, which would split Ba 5p.", "The remaining notes are on the crystal's structure and ground state.", "The ground state's moments on neptunium are the spins alone, without the orbital moments that spin–orbit coupling brings. The real moments on neptunium, and their order, may be quite different, or they may vanish.", "With spin–orbit coupling a gap in r²SCAN+U is usually too narrow, so it needn't be nearer the real one than the gap without.", "r²SCAN+U can choose the wrong magnetic order, or give one to a crystal that really has none."], "caution": "The crystal's structure or ground state is in some doubt; see the notes after the results.", "values": {"filled_shells": {"Ba 5p": {"electrons_per_atom": 5.9, "centre_eV": -11.05, "lower_mark_eV": -11.3, "upper_mark_eV": -10.1}, "Zn 3d": {"electrons_per_atom": 9.9, "centre_eV": -4.65, "lower_mark_eV": -5.2, "upper_mark_eV": -2.5}, "Np 6d": {"electrons_per_atom": 1.8, "centre_eV": -3.33, "lower_mark_eV": -7.6, "upper_mark_eV": -2.4}, "Np 5f": {"electrons_per_atom": 3.6, "centre_eV": -1.57, "lower_mark_eV": -3.1, "upper_mark_eV": -0.4}, "O 2p": {"electrons_per_atom": 4.9, "centre_eV": -2.18, "lower_mark_eV": -4.3, "upper_mark_eV": -0.7}}, "shares_within_0.3_eV_of_the_valence_band_top_percent": {"O 2p": 73, "Np 5f": 12, "Zn 3d": 7, "the rest": 8}, "shares_within_0.3_eV_of_the_conduction_band_bottom_percent": {"Np 5f": 84, "O 2p": 11, "Ba 5d": 2, "the rest": 2}, "shares_of_the_highest_filled_state_percent": {"O 2p": 71, "Np 5f": 13, "Zn 3d": 8, "the rest": 8}, "shares_of_the_lowest_empty_state_percent": {"Np 5f": 72, "O 2p": 12, "the rest": 15}}, "structure": {"cell": {"a": 8.361}, "sites": [["Ba", "8c", 0.25, 0.25, 0.25], ["Zn", "4a", 0, 0, 0], ["Np", "4b", 0.5, 0.5, 0.5], ["O", "24e", 0.2531, 0, 0]], "relaxed_in": "r²SCAN+U (U = 1 eV on Np)", "starting_structure": "a calculated one from the Alexandria database"}, "ground_state": {"method": "r²SCAN+U", "program": "dft", "energy_above_hull_meV_per_atom": 0, "magnetic_order": "antiferromagnetic"}, "notes_on_the_results": {"notes": ["The highest energy at which Ba 5p holds most of the states is −10.80 eV, and the next band begins 5.30 eV above that.", "The remaining notes are on the crystal's structure and ground state.", "The electrons with a U may settle in several states, and this is the lowest that a search found in this cell."]}, "run_times": {"this_property": ["r²SCAN+U single point with density of states, 2 runs (20 atoms, 75 k-points, 700-point k-mesh for the density of states, spin-polarised): 73 to 98 s each on 16 vCPUs (Intel Xeon).", "Of these, the runs added for the analysis of the shells (methods run: r²SCAN+U) used 26 vCPU-minutes.", "Of these, the runs added for the analysis of the band edges (methods run: r²SCAN+U) used 19 vCPU-minutes.", "A calculation may also rest on runs that weren't added for it."]}}